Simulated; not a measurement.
{"material": "amorphous As₁₄Te₅₄S₃₂", "nominal_atomic_percent": {"As": 14.0, "S": 32.0, "Te": 54.0}, "how_its_cells_were_made": "A learned potential (a NEP) cooled 6 melts of about 100 atoms (starting temperature 1200 K) at 0.7 K/ps, under 0.3 GPa, and another, PET-MAD, annealed them. VASP, in r²SCAN+rVV10 without spin, then relaxed each glass's atoms and volume at 0 K. The melts were cooled under a load, which was chosen to bring six trial glasses near their measured densities. So fast a quench leaves more disorder than a real glass has, and the composition may really crystallise or unmix.", "cell": "Number 1 of 6. One cell's values scatter about the glass's.", "atoms_in_the_cell": {"As": 14, "S": 32, "Te": 54}, "structure": {"method": "A learned potential's quench, last relaxed in r²SCAN+rVV10 by our DFT code.", "cubic_cell_side_angstrom": 14.566, "positions_angstrom": {"As": [[13.08, 2.89, 2.44], [2.39, 5.5, 8.27], [10.58, 2.87, 8.07], [10.84, 6.9, 8.56], [0.95, 10.44, 12.19], [8.98, 9.23, 0.85], [13.75, 9.09, 9.63], [11.76, 10.32, 3.35], [1.13, 4.49, 4.31], [13.08, 2.34, 10.18], [9.93, 11.51, 13.0], [12.15, 8.94, 6.38], [0.43, 6.26, 11.2], [6.17, 4.42, 2.91]], "S": [[8.79, 11.9, 11.02], [6.99, 6.31, 2.02], [10.15, 13.72, 13.55], [14.53, 3.86, 6.17], [5.64, 4.69, 5.14], [8.08, 9.57, 2.88], [9.35, 5.78, 7.2], [2.48, 7.47, 4.89], [10.46, 9.08, 7.89], [8.17, 11.16, 14.37], [5.24, 4.96, 13.25], [12.63, 6.82, 7.14], [14.23, 5.86, 3.2], [3.12, 10.07, 0.9], [0.71, 8.64, 13.49], [13.52, 10.77, 11.16], [13.8, 4.57, 12.31], [1.37, 8.68, 9.93], [13.19, 1.3, 0.78], [3.31, 13.39, 9.46], [8.08, 0.11, 7.56], [3.72, 5.91, 10.05], [11.13, 10.08, 1.21], [5.16, 11.85, 3.55], [0.74, 2.78, 2.86], [11.5, 1.63, 11.67], [11.28, 4.09, 9.74], [0.4, 5.13, 9.22], [12.43, 1.5, 8.16], [10.97, 8.49, 4.43], [0.39, 12.04, 13.87], [13.01, 7.34, 10.92]], "Te": [[3.62, 6.64, 13.25], [6.44, 8.04, 5.89], [0.07, 14.5, 10.26], [9.9, 8.26, 12.12], [6.94, 0.74, 3.52], [7.71, 6.55, 12.78], [4.7, 12.05, 0.8], [5.79, 8.65, 12.1], [4.33, 14.41, 4.08], [2.8, 12.83, 6.45], [5.91, 8.46, 2.29], [12.36, 14.06, 12.45], [12.78, 13.81, 2.01], [1.08, 0.52, 5.94], [3.68, 4.37, 2.03], [13.25, 13.02, 7.53], [2.04, 8.05, 7.42], [3.28, 2.67, 11.49], [0.59, 11.07, 7.0], [4.62, 8.25, 9.45], [9.59, 0.55, 9.49], [5.09, 1.65, 14.45], [7.26, 3.05, 6.05], [5.07, 2.59, 8.27], [8.07, 9.68, 10.35], [9.71, 2.11, 2.36], [2.66, 0.37, 0.33], [0.31, 8.03, 4.12], [7.76, 1.33, 11.42], [8.11, 3.21, 0.32], [6.81, 14.24, 0.84], [12.8, 7.41, 0.28], [0.63, 12.75, 2.9], [2.02, 1.68, 9.22], [3.2, 7.0, 1.52], [2.97, 13.32, 11.81], [7.3, 6.74, 8.2], [10.1, 12.31, 3.96], [3.27, 2.14, 5.45], [12.13, 4.02, 5.53], [7.25, 10.61, 6.36], [0.71, 10.45, 1.06], [1.3, 2.31, 13.37], [5.79, 14.36, 8.51], [9.22, 4.11, 4.25], [10.67, 6.25, 1.66], [14.41, 5.17, 0.03], [10.8, 12.07, 6.6], [12.19, 1.36, 4.43], [10.13, 4.83, 13.9], [5.78, 11.11, 8.66], [6.89, 3.6, 10.28], [3.21, 10.86, 4.42], [5.46, 12.46, 12.55]]}}, "density": {"method": "The volume that VASP's r²SCAN+rVV10 gave after the learned potential's quench.", "known_error": "It was about 4% under the measured density in 32 chalcogenide glasses and films.", "g_per_cm3": 4.82}, "thermal_conductivity": {"method": "Calculated by the harmonic theory of Allen and Feldman, in r²SCAN+rVV10 without spin, by our plane-wave PAW DFT code. That relaxed the cell's atoms again at its volume, to 0.003 eV/Å, and found its force constants by perturbation theory, at 300 eV and Γ. They were interpolated to 4×4×4 wavevectors. The long-ranged forces of the Born charges are left out in this cell, where the filled and empty levels at that k-point, which may be a defect's, lie within 0.5 eV, and the levels there are smeared by 0.05 eV. A mode's diffusivity sums its couplings to the others by the heat flux, and we gave that sum's delta function a Gaussian's standard deviation of 0.36 meV, which is four spacings of the lower half of the modes. The modes have Bose–Einstein statistics, and the structure is frozen at every temperature. Anharmonicity, the long free paths of sound waves, any electrons' heat and a film's interfaces are left out.", "known_error": "It usually reads low, and it failed its check on changes. For about 35 chalcogenide glasses and films at room temperature, it gave a median of about 0.75 of the measured value, and 0.6 to 1.15 for eight in ten. Most bulk selenides read about 0.7, as did Ge₂Sb₂Te₅, the best-measured film, while one laboratory's films and two Te-rich glasses mostly read high. It followed the changes among bulk Ge–Ga–Se glasses, but among like tellurides it did worse than assuming none. Other temperatures are unchecked, and many such glasses soften or crystallise below 600 K.", "at_300_k_w_per_m_k": 0.149, "along_x_y_and_z_at_300_k_w_per_m_k": [0.15, 0.147, 0.15], "by_temperature_w_per_m_k": {"100 K": 0.136, "150 K": 0.143, "200 K": 0.146, "250 K": 0.148, "300 K": 0.149, "400 K": 0.15, "500 K": 0.15, "600 K": 0.15}}, "run_times": ["r²SCAN+rVV10 relaxation, perturbation theory and Allen–Feldman sums in our DFT code (100 atoms): 956 s on 16 vCPUs (AMD EPYC)."]}